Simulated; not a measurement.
{"material": "amorphous P₀.₈Hf₀.₂O₂.₄ on GaN", "family": "amorphous insulators on GaN and silicon carbide", "design": {"channel": "GaN", "host": "P", "guest": "Hf", "share": 0.2, "nitrogen": 0}, "what": "one cell of amorphous P₀.₈Hf₀.₂O₂.₄", "formula": "Hf6O72P24", "method": "Quenched from the melt with the learned potential PET-MAD, which also gave the vibrations, and relaxed with its cell in r²SCAN (our DFT code). The gap with vibrations is from one snapshot, so its difference from the gap at rest is noisy. A gap is at Γ. It passes over one filled level for every 20 anions, and up to as many empty ones that are spread over fewer than ten atoms. The optical permittivity is from r²SCAN in VASP.", "check_against_measurements": {"summary": "Barriers for holes were compared with 18 photoemission values from three groups, mostly of simple oxides on GaN. A change of insulator within one group's values was 0.63 eV off, against 1.03 eV for predicting no change, but among the metal oxides alone it was hardly better than predicting no change. Barriers for electrons failed the same check (1.6 eV off, no better than no change), and oxynitrides, the interface's own dipole and the other properties are unchecked.", "properties": {"barrier for holes": {"bar": "missed, with an error in a change of 0.63 eV, where 0.5 was allowed and predicting no change gives 1.03", "least_change_taken_as_resolved": "0.65 eV"}}, "failed": {"barrier for electrons": "an error in a change of 1.63 eV, against a bar of 0.50 and 1.60 for predicting no change"}}, "known_limit": "Against 12 measured cases on GaN and SiC, ten of this method's conduction edges were within about 0.8 eV, as often high as low. MgO's was about 3 eV too low, and that of an oxide of Al and Ti 1.5 eV too high. So a change in the barrier for electrons between insulators was no better than predicting none.", "caveats": ["By our own rule, a cell is partly crystallised if its cations' strongest Bragg peak is over half a perfect crystal's. Glassy ones have 0.15 to 0.4 of it, and some lie between.", "The hybrid's gaps of these glasses can miss those of real films by about 2 eV either way. Silica's is 9.9 eV against a measured 8.9 (Afanas'ev and Stesmans, 2000), and MgO's barriers on GaN are 2.3 eV for holes and 0.1 for electrons, against a measured 1.2 and 2.8 (Supardan and colleagues, 2019)."], "quench_ps": 13.8, "partly_crystallised": false, "density_g_cm3": 2.808, "optical_permittivity_zz": 2.178, "gap_ev": {"r2scan": 5.469, "hse06": 6.661, "dielectric_dependent_pbe0": 9.637, "dielectric_dependent_pbe0_with_vibrations": 8.846}, "cations": {"Hf": {"anions_around": 5.667, "median_bond_angstrom": 2.075}, "P": {"anions_around": 4.0, "median_bond_angstrom": 1.561}}, "largest_force_left_ev_angstrom": 0.047, "structure_from_learned_potential": {"lattice_angstrom": [[12.311, 0.0, 0.0], [0.0, 12.311, 0.0], [0.0, 0.0, 12.311]], "sites_fractional": [["O", 0.3096, 0.2857, 0.8367], ["O", 0.8437, 0.3932, 0.6897], ["O", 0.2901, 0.7655, 0.2812], ["O", 0.5865, 0.372, 0.1748], ["P", 0.9318, 0.0339, 0.6248], ["P", 0.8332, 0.7166, 0.3583], ["O", 0.0061, 0.9296, 0.096], ["P", 0.843, 0.1694, 0.4467], ["O", 0.2551, 0.7516, 0.5239], ["O", 0.2556, 0.1918, 0.2476], ["P", 0.4051, 0.1241, 0.0236], ["O", 0.485, 0.7372, 0.0372], ["O", 0.0549, 0.9051, 0.4425], ["O", 0.8232, 0.8366, 0.0575], ["O", 0.9413, 0.2344, 0.4474], ["P", 0.1423, 0.5413, 0.7502], ["P", 0.9535, 0.9953, 0.8492], ["P", 0.7517, 0.0524, 0.252], ["O", 0.8792, 0.0332, 0.7478], ["P", 0.0502, 0.6328, 0.295], ["O", 0.0312, 0.7331, 0.5581], ["O", 0.4876, 0.7648, 0.2432], ["O", 0.1877, 0.0047, 0.23], ["Hf", 0.3871, 0.4471, 0.4052], ["O", 0.6276, 0.3321, 0.6509], ["O", 0.7759, 0.508, 0.5453], ["O", 0.6873, 0.9593, 0.2848], ["O", 0.8375, 0.7885, 0.2474], ["O", 0.0284, 0.0997, 0.8731], ["O", 0.4307, 0.7754, 0.4309], ["O", 0.1217, 0.1524, 0.0975], ["O", 0.8923, 0.5866, 0.7019], ["O", 0.6986, 0.5398, 0.7407], ["Hf", 0.6897, 0.3908, 0.4576], ["O", 0.87, 0.9968, 0.9495], ["O", 0.0725, 0.7562, 0.2867], ["O", 0.3555, 0.3756, 0.2528], ["O", 0.7894, 0.6346, 0.1212], ["O", 0.5741, 0.6005, 0.169], ["O", 0.8716, 0.6695, 0.8958], ["O", 0.0873, 0.5026, 0.6476], ["P", 0.38, 0.1826, 0.7908], ["P", 0.8931, 0.9471, 0.0696], ["Hf", 0.1767, 0.6125, 0.5441], ["O", 0.51, 0.0723, 0.059], ["O", 0.5833, 0.3958, 0.848], ["O", 0.7076, 0.4452, 0.006], ["P", 0.5351, 0.3513, 0.7276], ["O", 0.6971, 0.1565, 0.2135], ["P", 0.3976, 0.7208, 0.322], ["P", 0.0102, 0.2193, 0.9129], ["O", 0.0385, 0.0824, 0.6218], ["O", 0.9529, 0.2722, 0.802], ["O", 0.6551, 0.7863, 0.145], ["O", 0.7245, 0.6751, 0.3768], ["O", 0.6313, 0.2538, 0.99], ["O", 0.383, 0.1084, 0.8985], ["O", 0.5395, 0.4249, 0.4429], ["P", 0.3453, 0.8406, 0.5127], ["Hf", 0.1762, 0.8779, 0.3277], ["O", 0.8287, 0.025, 0.1458], ["O", 0.1245, 0.2738, 0.9047], ["O", 0.4968, 0.232, 0.7799], ["Hf", 0.6893, 0.4886, 0.1732], ["O", 0.41, 0.2428, 0.0544], ["O", 0.1126, 0.5898, 0.3944], ["O", 0.3085, 0.066, 0.0851], ["O", 0.0521, 0.5696, 0.1953], ["P", 0.9256, 0.5921, 0.8271], ["O", 0.4406, 0.4163, 0.6984], ["O", 0.0152, 0.8974, 0.8321], ["O", 0.9079, 0.4643, 0.8676], ["O", 0.7675, 0.3136, 0.8619], ["O", 0.8755, 0.8039, 0.4422], ["O", 0.4567, 0.194, 0.2685], ["O", 0.9229, 0.63, 0.3445], ["P", 0.8669, 0.3618, 0.8073], ["O", 0.1518, 0.2841, 0.695], ["O", 0.3332, 0.1265, 0.6997], ["P", 0.1925, 0.3174, 0.7994], ["O", 0.8384, 0.0822, 0.5505], ["P", 0.7762, 0.7528, 0.1411], ["O", 0.8378, 0.0885, 0.3436], ["O", 0.1875, 0.4457, 0.8243], ["O", 0.3422, 0.2786, 0.4181], ["O", 0.4006, 0.599, 0.3285], ["O", 0.289, 0.5094, 0.5104], ["P", 0.3542, 0.2584, 0.2967], ["P", 0.9828, 0.8326, 0.5104], ["P", 0.5428, 0.7166, 0.1372], ["P", 0.6647, 0.356, 0.9341], ["O", 0.7335, 0.2289, 0.4547], ["Hf", 0.5619, 0.2205, 0.143], ["O", 0.7409, 0.4398, 0.317], ["O", 0.2895, 0.923, 0.4342], ["O", 0.224, 0.6248, 0.7194], ["O", 0.9259, 0.9061, 0.6], ["O", 0.4024, 0.8791, 0.6074], ["P", 0.787, 0.5152, 0.6666], ["O", 0.9399, 0.242, 0.0042], ["P", 0.2096, 0.1066, 0.1614], ["O", 0.0528, 0.5959, 0.8283]]}, "structure_after_r2scan": {"lattice_angstrom": [[12.924, -0.068, -0.249], [-0.068, 11.767, -0.177], [-0.249, -0.177, 11.54]], "sites_fractional": [["O", 0.3158, 0.282, 0.8281], ["O", 0.842, 0.4039, 0.7073], ["O", 0.2911, 0.7762, 0.2524], ["O", 0.5737, 0.3776, 0.1702], ["P", 0.9419, 0.0306, 0.6123], ["P", 0.8336, 0.691, 0.3279], ["O", 0.9809, 0.9193, 0.1249], ["P", 0.838, 0.1993, 0.4664], ["O", 0.2133, 0.7503, 0.4664], ["O", 0.2688, 0.1662, 0.2566], ["P", 0.4089, 0.1077, 0.0114], ["O", 0.4757, 0.7608, 0.0359], ["O", 0.0264, 0.8803, 0.4076], ["O", 0.7961, 0.8602, 0.0434], ["O", 0.9156, 0.2863, 0.4973], ["P", 0.1428, 0.5466, 0.7471], ["P", 0.9719, 0.9993, 0.8521], ["P", 0.7681, 0.0681, 0.2647], ["O", 0.9023, 0.0386, 0.7436], ["P", 0.0408, 0.593, 0.2565], ["O", 0.0232, 0.7162, 0.5484], ["O", 0.4866, 0.7829, 0.2583], ["O", 0.1816, 0.9852, 0.2002], ["Hf", 0.3874, 0.4537, 0.41], ["O", 0.6267, 0.3389, 0.6607], ["O", 0.7654, 0.5312, 0.5677], ["O", 0.7477, 0.9607, 0.3189], ["O", 0.8353, 0.7802, 0.2278], ["O", 0.0476, 0.1056, 0.8786], ["O", 0.3983, 0.7983, 0.4399], ["O", 0.1483, 0.159, 0.0789], ["O", 0.9004, 0.6026, 0.7289], ["O", 0.7178, 0.5602, 0.7833], ["Hf", 0.6751, 0.3962, 0.4873], ["O", 0.8879, 0.0115, 0.9493], ["O", 0.077, 0.7172, 0.2473], ["O", 0.3537, 0.3663, 0.2515], ["O", 0.752, 0.6435, 0.0821], ["O", 0.5608, 0.6114, 0.1675], ["O", 0.9197, 0.6893, 0.9398], ["O", 0.0806, 0.4957, 0.644], ["P", 0.3869, 0.182, 0.7739], ["P", 0.8836, 0.9575, 0.0742], ["Hf", 0.1567, 0.5981, 0.5222], ["O", 0.508, 0.0541, 0.0516], ["O", 0.6097, 0.3898, 0.8713], ["O", 0.7344, 0.4253, 0.0414], ["P", 0.5449, 0.3594, 0.7483], ["O", 0.6793, 0.145, 0.2318], ["P", 0.3877, 0.7368, 0.3174], ["P", 0.0355, 0.2313, 0.9263], ["O", 0.0464, 0.0696, 0.5971], ["O", 0.9673, 0.2817, 0.8095], ["O", 0.6451, 0.8062, 0.1528], ["O", 0.729, 0.6394, 0.3274], ["O", 0.6528, 0.2277, 0.0008], ["O", 0.3845, 0.0922, 0.8762], ["O", 0.5338, 0.4407, 0.4555], ["P", 0.2965, 0.8477, 0.5069], ["Hf", 0.1584, 0.8573, 0.3053], ["O", 0.8258, 0.0533, 0.1414], ["O", 0.1413, 0.291, 0.9065], ["O", 0.4995, 0.2354, 0.7875], ["Hf", 0.677, 0.4984, 0.1922], ["O", 0.4162, 0.2333, 0.0441], ["O", 0.0943, 0.5474, 0.3672], ["O", 0.3156, 0.0492, 0.0721], ["O", 0.0335, 0.5219, 0.1515], ["P", 0.9477, 0.6008, 0.8592], ["O", 0.4611, 0.4385, 0.7277], ["O", 0.0253, 0.8932, 0.8392], ["O", 0.9148, 0.4724, 0.8997], ["O", 0.7891, 0.3013, 0.8805], ["O", 0.861, 0.7653, 0.4387], ["O", 0.4594, 0.1853, 0.277], ["O", 0.9192, 0.6055, 0.3062], ["P", 0.879, 0.3649, 0.8272], ["O", 0.1564, 0.2745, 0.6836], ["O", 0.3541, 0.1345, 0.6622], ["P", 0.2034, 0.3187, 0.7909], ["O", 0.8485, 0.0854, 0.545], ["P", 0.7542, 0.7641, 0.1213], ["O", 0.8507, 0.1464, 0.3378], ["O", 0.2113, 0.454, 0.8099], ["O", 0.3526, 0.2768, 0.4331], ["O", 0.3938, 0.6098, 0.3281], ["O", 0.2813, 0.5123, 0.5087], ["P", 0.3601, 0.2478, 0.3048], ["P", 0.9696, 0.8136, 0.4949], ["P", 0.5347, 0.7333, 0.1402], ["P", 0.6904, 0.3375, 0.956], ["O", 0.7241, 0.2291, 0.4779], ["Hf", 0.5582, 0.216, 0.1475], ["O", 0.7233, 0.4213, 0.3337], ["O", 0.2541, 0.9402, 0.4262], ["O", 0.2056, 0.6432, 0.707], ["O", 0.9222, 0.8968, 0.5876], ["O", 0.3206, 0.8658, 0.6291], ["P", 0.7923, 0.5345, 0.6958], ["O", 0.9725, 0.2594, 0.0235], ["P", 0.2213, 0.0936, 0.1481], ["O", 0.0675, 0.5853, 0.8466]]}, "run_times": ["r²SCAN and HSE06 on the channel's crystal in our DFT code (4 atoms): 11 s on 16 vCPUs (Intel Xeon).", "melt, quench and vibrations of the glass with PET-MAD, 6 runs (102 atoms): 901 to 1,815 s each on 4 vCPUs (AMD EPYC, Intel Xeon).", "r²SCAN relaxation of the glass in our DFT code, 6 runs (102 atoms): 179 to 1,545 s each on 16 vCPUs (AMD EPYC, Intel Xeon).", "levels of the glass in our DFT code, once with HSE06 and twice with dielectric-dependent PBE0, 6 runs (102 atoms): 426 to 597 s each on 16 vCPUs (Intel Xeon).", "melt and quench of the insulator on the channel with PET-MAD, 10 runs (296 atoms): 1,291 to 1,696 s each on 16 vCPUs (AMD EPYC, Intel Xeon).", "r²SCAN relaxation of the stack in our DFT code, 10 runs (386 atoms): 593 to 1,835 s each on 16 vCPUs (AMD EPYC, Intel Xeon)."]}